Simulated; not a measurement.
{"formula": "Y5Sb4Se", "space_group": "Immm", "property": "Mössbauer parameters", "of": {"nucleus": "121Sb"}, "method": {"name": "r²SCAN+rVV10", "program": "dft", "known_error": "In our tests its isomer shifts missed 16 measured ones by 0.5 mm/s on average, and its quadrupole couplings missed 83 measured ones of various elements, three of them Sb's, by 10% in the median."}, "notes": ["The parameters are for atoms at rest. Velocities are for the γ ray of 37.13 keV. The coupling is eQVzz, for the ground level's tabulated quadrupole moment Q of −543 mb (Stone, IAEA, INDC(NDS)-0833, 2021). A site's number counts its element's sites in the structure's order.", "The isomer shift is against InSb, from the density at the nucleus by a straight line that is fitted to the measured shifts of 16 sites. In our tests that line put InSb itself at +0.47 mm/s, and not at zero. How well it ranks similar crystals hasn't been tested.", "Spin–orbit coupling is left out, which can move the gradients at and beside Sb. In our tests it moved some heavy elements' by next to nothing, and Bi's in Bi₂Se₃ by over half."], "caution": "Some of these results are doubtful; see the notes after them.", "values": {"sites": {"Sb1": {"isomer_shift_mm_per_s": 1.58, "quadrupole_coupling_mm_per_s": -0.43, "Vzz_1e21_V_per_m2": 0.99, "asymmetry": 0.5, "Vzz_axis": "along b (towards a neighbouring Y)"}, "Sb2": {"isomer_shift_mm_per_s": 1.57, "quadrupole_coupling_mm_per_s": 0.22, "Vzz_1e21_V_per_m2": -0.51, "asymmetry": 0.78, "Vzz_axis": "along a"}}, "mean_isomer_shift_mm_per_s": 1.58}, "structure": {"cell": {"a": 4.316, "b": 6.107, "c": 21.553}, "sites": [["Y", "2a", 0, 0, 0], ["Y", "4i", 0, 0, 0.2009], ["Y", "4i", 0, 0, 0.4028], ["Sb", "4j", 0.5, 0, 0.0991], ["Sb", "4j", 0.5, 0, 0.3027], ["Se", "2d", 0.5, 0, 0.5]], "relaxed_in": "r²SCAN+rVV10", "starting_structure": "a calculated one from the Alexandria database"}, "ground_state": {"method": "r²SCAN+rVV10", "program": "dft", "energy_above_hull_meV_per_atom": 4, "magnetic_order": "none"}, "notes_on_the_results": {"notes": ["At Sb1, a coarser mesh of k-points changes the quadrupole coupling by 0.05 mm/s.", "At Sb2, a coarser mesh of k-points changes the quadrupole coupling by 0.04 mm/s.", "By Löwdin's projections, Sb1's valence shell holds 1.51 s and 4.02 p electrons, of which the p orbital along the axis of Vzz holds 1.34 electrons, and the two across it 1.34 each on average; Sb2's valence shell holds 1.51 s and 4.01 p electrons, of which the p orbital along the axis of Vzz holds 1.34 electrons, and the two across it 1.34 each on average. These counts move charge from anions to cations, so they compare only between sites with like neighbours, and to about 0.03 electron. In our tests an imbalance of under 0.2 electron followed the gradient poorly. In a few test crystals an s electron was worth about −19 mm/s of shift, and a p electron +1."]}, "run_times": {"this_property": ["r²SCAN+rVV10 single point with electric field gradients, 2 runs (10 atoms): 17 s (675 k-points) and 30 s (1,620 k-points) on 16 vCPUs (AMD EPYC).", "r²SCAN+rVV10 single point (10 atoms, 336 k-points): 15 s on 16 vCPUs (AMD EPYC).", "Together these used 17 vCPU-minutes."]}}